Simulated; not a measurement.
{"formula": "Bi2O3", "space_group": "P2_1/c", "property": "spin–orbit splittings at the band edges", "method": {"name": "r²SCAN with spin–orbit coupling", "program": "dft", "known_error": "In our tests on 11 semiconductors with no atom heavier than tellurium, r²SCAN's split-off energies were typically 5% under the measured ones (in Carrier and Wei, arXiv:cond-mat/0403409), while its gaps are usually too narrow, and its spin splittings have had only one test against measurement (Sakano et al., arXiv:1205.3005)."}, "notes": ["The bands, and so the gap, were made self-consistent with spin–orbit coupling, with no atom moved.", "The crystal has an inversion, which with time reversal keeps every level twofold, so no band's spins are split.", "Coordinates of k are in the reciprocal axes of the conventional cell.", "The remaining notes are on the crystal's structure and ground state.", "With spin–orbit coupling a gap in r²SCAN is usually too narrow, so it needn't be nearer the real one than the gap without."], "caution": "The crystal's structure or ground state is in some doubt; see the notes after the results.", "structure": {"cell": {"a": 9.309, "b": 7.342, "c": 10.114, "beta": 102.54}, "sites": [["Bi", "4e", 0.073, 0.1275, 0.1643], ["Bi", "4e", 0.2103, 0.5943, 0.0732], ["Bi", "4e", 0.2909, 0.1152, 0.9335], ["Bi", "4e", 0.4149, 0.5958, 0.8189], ["O", "4e", 0.0712, 0.1324, 0.825], ["O", "4e", 0.2163, 0.5614, 0.5748], ["O", "4e", 0.2217, 0.0466, 0.3434], ["O", "4e", 0.2683, 0.1966, 0.6136], ["O", "4e", 0.3068, 0.6419, 0.2838], ["O", "4e", 0.4187, 0.6481, 0.0304]], "relaxed_in": "r²SCAN", "starting_structure": "a calculated one from the Materials Project"}, "values": {"r²SCAN_gap_without_the_coupling_eV": 2.74, "r²SCAN_gap_with_the_coupling_eV": 2.5, "valence_top_at": "near k = (0.5, 0.21, 0)", "conduction_bottom_at": "near k = (0.54, 0, −0.25)", "valence_spin_splitting_meV": 0, "valence_spin_splitting_coefficient_α_eV_Å": 0, "conduction_spin_splitting_meV": 0, "conduction_spin_splitting_coefficient_α_eV_Å": 0}, "measured": ["Measured on Bi2O3 (phase not stated): band gap 2.8 eV (n-type electrode).", "Measured on Bi2O3 (monoclinic alpha (JCPDS 71-2274), P21/c): band gap 2.79 eV (powder, UV-vis diffuse reflectance).", "Measured on Bi2O3 (α, monoclinic, P21/c): band gap 2.8 eV."], "ground_state": {"method": "r²SCAN", "program": "dft", "energy_above_hull_meV_per_atom": 10, "magnetic_order": "none"}, "notes_on_the_results": {"notes": ["Without the coupling, neither edge is a threefold level that lies clear of the other bands, so no split-off energy is given.", "The remaining notes are on the crystal's structure and ground state.", "The crystal lies 10 meV per atom above another structure of this formula, a measured one (COD 1526458) in space group P2_1/c too but with its atoms arranged differently.", "The ground state's band edges weren't searched for again with spin–orbit coupling, so its gap with that may be too wide.", "Without spin–orbit coupling, a wide gap in r²SCAN of an oxide of Bi is typically within about 10% of the measured edge of absorption."]}, "run_times": {"this_property": ["r²SCAN+SOC single point with band energies (40 atoms, 18 k-points, with a search for the band edges over many further k-points): 50 s on 16 vCPUs (AMD EPYC)."]}}